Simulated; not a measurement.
{"formula": "BaRuO4", "space_group": "P2_1/c", "property": "electronic permittivity and Born charges", "method": {"name": "HSE06 perturbation theory, with the ions held, on the structure from r²SCAN, in its magnetic order", "program": "dft", "known_error": "In our tests of HSE06 on 15 magnetic insulators, beside four in which it gave no value or didn't finish, the electronic permittivity was typically 6% from the measured one, and no crystal's mean error was much over 10%, except in two compounds of Eu, whose values were 20 and 51% too high, but no tested crystal had a moment on a 4d or 5d metal."}, "notes": ["The indices and the reflectance, at normal incidence, hold well below the gap and above the vibrations, and the polarisability is by Clausius and Mossotti's relation. A single permittivity is a mean over directions, and the single index and the reflectance follow from the mean electronic permittivity. The principal indices are listed lowest first, and the birefringence is their spread.", "Tensors have x along a and y in the plane of a and b, and a Born tensor is that of the atom at its site's listed position, with a row for each direction of the field. An element's sites are numbered in the structure's order.", "The structure's stability wasn't tested in HSE06.", "The remaining notes are on the crystal's structure and ground state.", "r²SCAN can choose the wrong magnetic order, or give one to a crystal that really has none."], "caution": "Some of these results are doubtful; see the notes after them.", "structure": {"cell": {"a": 7.259, "b": 7.825, "c": 9.084, "beta": 126.69}, "sites": [["Ba", "4e", 0.1707, 0.1571, 0.2771], ["Ru", "4e", 0.3103, 0.6698, 0.1965], ["O", "4e", 0.1079, 0.6602, 0.6124], ["O", "4e", 0.1976, 0.5028, 0.251], ["O", "4e", 0.3222, 0.621, 0.0111], ["O", "4e", 0.4034, 0.2264, 0.1272]], "relaxed_in": "r²SCAN", "starting_structure": "a calculated one from the Alexandria database"}, "values": {"electronic_permittivity": 3.49, "refractive_index": 1.87, "principal_refractive_indices": [1.826, 1.846, 1.929], "birefringence": 0.103, "reflectance_below_the_gap": 0.092, "electronic_polarisability_Å3_per_formula_unit": 11.2, "electronic_permittivity_tensor": [[3.72, 0, 0], [0, 3.33, 0], [0, 0, 3.41]], "born_charges_e": [{"site": "Ba", "mean": 3.02, "tensor": [[3.12, 0.54, 0.03], [-0.01, 2.98, -0.1], [-0.02, -0.32, 2.94]]}, {"site": "Ru", "mean": 3.68, "tensor": [[4.26, -0.21, -0.03], [0.06, 3.34, 0.09], [0, 0.05, 3.44]]}, {"site": "O1", "mean": -1.76, "tensor": [[-1.73, -0.93, -0.37], [-0.85, -2.09, -0.39], [-0.25, -0.26, -1.48]]}, {"site": "O2", "mean": -1.66, "tensor": [[-1.95, -0.74, 0.25], [-0.93, -2.23, 0.26], [0.27, 0.4, -0.82]]}, {"site": "O3", "mean": -1.62, "tensor": [[-1.79, 0.41, 0.86], [0.28, -1.1, -0.49], [0.8, -0.35, -1.98]]}, {"site": "O4", "mean": -1.64, "tensor": [[-1.91, 0.24, -0.73], [0.34, -0.91, 0.52], [-0.8, 0.55, -2.1]]}]}, "ground_state": {"method": "r²SCAN", "program": "dft", "energy_above_hull_meV_per_atom": 2, "magnetic_order": "antiferromagnetic"}, "notes_on_the_results": {"notes": ["Where the gap without exact exchange is narrow or closed, as it is here, HSE06's electronic permittivity can be far off.", "The remaining notes are on the crystal's structure and ground state.", "Without a U, the gap in r²SCAN of a compound with moments on an open d shell can be several times too narrow.", "The ground state leaves out spin–orbit coupling, which is strong on Ru, and can change or remove the moments, and with them the order and any gap."]}, "run_times": {"this_property": ["HSE06 single point (48 atoms, 12 k-points, spin-polarised): 1.7 min on 16 vCPUs (AMD EPYC).", "HSE06 DFPT permittivity and Born charges with their ground state (48 atoms, 12 k-points, further k-points of its own for the field's response, spin-polarised): 25 min on 32 vCPUs (AMD EPYC).", "Together these used 14 vCPU-hours."]}}